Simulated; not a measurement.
{"formula": "Cu3TaTeSe2S", "space_group": "Cm", "property": "spin–orbit splittings at the band edges", "method": {"name": "r²SCAN with spin–orbit coupling", "program": "dft", "known_error": "In our tests on 11 semiconductors with no atom heavier than tellurium, r²SCAN's split-off energies were typically 5% under the measured ones (in Carrier and Wei, arXiv:cond-mat/0403409), while its gaps are usually too narrow, and its spin splittings have had only one test against measurement (Sakano et al., arXiv:1205.3005)."}, "notes": ["The bands, and so the gap, were made self-consistent with spin–orbit coupling, with no atom moved.", "Coordinates of k are in the reciprocal axes of the conventional cell.", "The remaining notes are on the crystal's structure and ground state.", "r²SCAN puts Cu's and Ag's filled d levels too high, so such a compound's gap is typically 0.6 to 1.1 eV too narrow, and can close."], "structure": {"cell": {"a": 8.033, "b": 8.074, "c": 5.712, "beta": 92.48}, "sites": [["Cu", "2a", 0, 0, 0], ["Cu", "4b", 0.2443, 0.2432, 0.4933], ["Ta", "2a", 0.992, 0, 0.4983], ["Te", "2a", 0.7204, 0, 0.2189], ["Se", "4b", 0.4995, 0.2533, 0.7441], ["S", "2a", 0.2235, 0, 0.2729]], "relaxed_in": "r²SCAN", "starting_structure": "a calculated one from the Materials Project"}, "values": {"r²SCAN_gap_without_the_coupling_eV": 1.6, "r²SCAN_gap_with_the_coupling_eV": 1.53, "valence_top_at": "zone-boundary point k = (1, 0, −0.5)", "conduction_bottom_at": "near k = (0.46, 0.5, −0.02)", "valence_spin_splitting_meV": 0, "valence_spin_splitting_coefficient_α_eV_Å": 0.11, "conduction_spin_splitting_meV": 26, "conduction_spin_splitting_coefficient_α_eV_Å": 0.38}, "ground_state": {"method": "r²SCAN", "program": "dft", "energy_above_hull_meV_per_atom": 0, "magnetic_order": "none"}, "notes_on_the_results": {"notes": ["Without the coupling, the valence edge at the zone-boundary point k = (1, 0, −0.5) has three levels within 211 meV. With it, the second pair of levels there lies 136 meV lower than the first, and the third 265 meV lower. The closest fit to one threefold level has a split-off energy of 151 meV, with the reverse of the coupling's sign in p orbitals. That doesn't count as a value, since the fit misses one of the levels by 18 meV.", "Without the coupling, the conduction edge isn't a threefold level that lies clear of the other bands, so it gets no split-off energy.", "Spins at the valence edge: the band's two branches lie within 1 meV of each other. Near the zone-boundary point k = (1, 0, −0.5) they part by 2αk, with a linear coefficient α of 0.11 eV Å across [2 0 −1] and next to nothing along it. The spins keep mostly to one axis, roughly along [2 0 3]. Their component along it makes up 96% of their squared length, with each direction of k weighted by its splitting squared. But the spin–orbit field that splits the branches keeps less to one axis than the spins do, since they follow it more fully along some axes than along others. The field's share, which is the largest α² over the sum of α² along α's three principal axes, is 56%, and counts as the overall share. Rashba's pattern makes up 67% of the spins' squared length, with the same weights.", "Spins at the conduction edge: the band's two branches lie 26 meV apart. The edge lies 0.041 Å⁻¹ from the zone-boundary point k = (0.5, 0.5, 0), where time reversal makes them meet, and 6.6 meV lower than the band there. Near that point they part by 2αk, with a linear coefficient α of 0.38 eV Å roughly along [1 −1 2], 0.20 roughly along [1 −1 −2], and next to nothing at right angles to both. The spins turn the opposite way to k as k goes round the point, in Dresselhaus's pattern. Their component along any one axis makes up at most 78% of their squared length, with each direction of k weighted by its splitting squared. The points that are equivalent to it, or nearly, have other axes, and over them all the share is 62%. Rashba's pattern makes up 9% of the spins' squared length, with the same weights."]}, "run_times": {"this_property": ["r²SCAN+SOC single point with band energies (8 atoms, 48 k-points, with a search for the band edges over many further k-points): 33 s on 16 vCPUs (AMD EPYC)."]}}